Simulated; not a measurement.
{"formula": "BaSr2Ti2O7", "space_group": "I4/mmm", "property": "band gap", "method": {"name": "HSE06, without phonons or spin–orbit coupling, but for the values that name the coupling", "program": "dft", "known_error": "In our tests on 25 oxides of early transition metals to which it gave 2 to 4 eV, HSE06 missed the measured gap, mostly an edge of absorption, by 0.4 eV on average, and was usually too wide."}, "notes": ["Coordinates of k are in the reciprocal axes of the conventional cell."], "values": {"band_gap_eV": 3.35, "gap_type": "indirect", "valence_top_at": "zone-boundary point k = (0.5, 0.5, 0)", "conduction_bottom_at": "Γ", "least_direct_gap_eV": 3.54, "least_direct_gap_at": "Γ", "band_gap_with_spin_orbit_eV": 3.35}, "structure": {"cell": {"a": 3.945, "c": 20.524}, "sites": [["Ba", "2a", 0, 0, 0], ["Sr", "4e", 0, 0, 0.1848], ["Ti", "4e", 0, 0, 0.3997], ["O", "2b", 0, 0, 0.5], ["O", "4e", 0, 0, 0.3057], ["O", "8g", 0, 0.5, 0.0999]], "relaxed_in": "r²SCAN", "starting_structure": "a calculated one, made by putting other elements into a structure from the Materials Project or the Crystallography Open Database and relaxing it with the learned potential PET-OMat"}, "ground_state": {"method": "r²SCAN", "program": "dft", "energy_above_hull_meV_per_atom": 3, "band_gap_eV": 2.26, "magnetic_order": "none"}, "notes_on_the_results": {"notes": ["Spin–orbit coupling doesn't change the gap in r²SCAN on this structure, and so is taken not to change HSE06's."]}, "run_times": {"this_property": ["HSE06 single point with band energies (12 atoms, 64 k-points, bands at 3 k-points): 19 s on 16 vCPUs (AMD EPYC).", "r²SCAN+SOC single point with band energies (12 atoms, 64 k-points, with a search for the band edges over many further k-points): 11 s on 16 vCPUs (AMD EPYC).", "Together these used 8.0 vCPU-minutes.", "Of these, the runs added for a study of the band edges with spin–orbit coupling (methods run: r²SCAN+SOC) used 2.9 vCPU-minutes.", "A calculation may also rest on runs that weren't added for it."]}}